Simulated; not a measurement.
{"material": "amorphous Ta₀.₆Ti₀.₄O₂.₃ on 4H-SiC", "family": "amorphous insulators on GaN and silicon carbide", "design": {"channel": "4H-SiC", "host": "Ta", "guest": "Ti", "share": 0.4, "nitrogen": 0}, "what": "one periodic stack of amorphous Ta₀.₆Ti₀.₄O₂.₃ and 4H-SiC(0001), with two interfaces", "formula": "Ta18Ti12C120H24O81Si120", "method": "Quenched from the melt with the learned potential PET-MAD, and partly relaxed in r²SCAN with the channel's inner planes held. The barriers use this stack's line-up, HSE06 edges for the channel, and dielectric-dependent PBE0 edges for the vibrating glass. The channel is two mirrored halves, whose backs are capped with hydrogen and face each other across a gap.", "check_against_measurements": {"summary": "Barriers for holes were compared with 18 photoemission values from three groups, mostly of simple oxides on GaN. A change of insulator within one group's values was 0.63 eV off, against 1.03 eV for predicting no change, but among the metal oxides alone it was hardly better than predicting no change. Barriers for electrons failed the same check (1.6 eV off, no better than no change), and oxynitrides, the interface's own dipole and the other properties are unchecked.", "properties": {"barrier for holes": {"bar": "missed, with an error in a change of 0.63 eV, where 0.5 was allowed and predicting no change gives 1.03", "least_change_taken_as_resolved": "0.65 eV"}}, "failed": {"barrier for electrons": "an error in a change of 1.63 eV, against a bar of 0.50 and 1.60 for predicting no change"}}, "caveats": ["The hybrid's gaps of these glasses can miss those of real films by about 2 eV either way. Silica's is 9.9 eV against a measured 8.9 (Afanas'ev and Stesmans, 2000), and MgO's barriers on GaN are 2.3 eV for holes and 0.1 for electrons, against a measured 1.2 and 2.8 (Supardan and colleagues, 2019)."], "caution": "Some of these results are doubtful; see the notes after them.", "quench_ps": 13.8, "barriers_ev": {"electrons": -0.051, "holes": 2.216}, "r2scan_gap_at_one_k_point_ev": 2.037, "largest_force_left_ev_angstrom": 0.385, "structure_from_learned_potential": {"lattice_angstrom": [[9.228, 5.328, 0.0], [-9.228, 5.328, 0.0], [0.0, 0.0, 45.38]], "sites_fractional": [["Si", 0.9946, 0.5006, 0.6042], ["Si", 0.1648, 0.8408, 0.6052], ["Si", 0.003, 0.0058, 0.6043], ["Si", 0.1607, 0.3381, 0.6056], ["Si", 0.3324, 0.6745, 0.6033], ["Si", 0.3329, 0.17, 0.6034], ["Si", 0.4947, 0.4981, 0.6049], ["Si", 0.6625, 0.8352, 0.604], ["Si", 0.4996, 0.0034, 0.6015], ["Si", 0.6637, 0.3357, 0.6022], ["Si", 0.8314, 0.669, 0.6028], ["Si", 0.8299, 0.1708, 0.6049], ["C", 0.1623, 0.67, 0.5913], ["C", 0.3317, 0.0026, 0.5896], ["C", 0.1672, 0.174, 0.5903], ["C", 0.3301, 0.5034, 0.5915], ["C", 0.4993, 0.8365, 0.5886], ["C", 0.4979, 0.3358, 0.5894], ["C", 0.6621, 0.6673, 0.591], ["C", 0.8321, 0.003, 0.5917], ["C", 0.6662, 0.1702, 0.5891], ["C", 0.8311, 0.5019, 0.5892], ["C", 0.9982, 0.8368, 0.59], ["C", 0.9962, 0.3353, 0.5902], ["Si", 0.1656, 0.6673, 0.549], ["Si", 0.3326, 0.0002, 0.5483], ["Si", 0.1667, 0.1684, 0.5488], ["Si", 0.3325, 0.5001, 0.5491], ["Si", 0.5, 0.8336, 0.5478], ["Si", 0.4994, 0.3337, 0.5482], ["Si", 0.6655, 0.6666, 0.5488], ["Si", 0.8332, 0.0007, 0.5491], ["Si", 0.667, 0.1674, 0.548], ["Si", 0.8333, 0.5002, 0.5481], ["Si", 0.0, 0.834, 0.5486], ["Si", 0.9994, 0.3334, 0.5487], ["C", 0.1667, 0.5, 0.5346], ["C", 0.3333, 0.8333, 0.5346], ["C", 0.1667, 1.0, 0.5346], ["C", 0.3333, 0.3333, 0.5346], ["C", 0.5, 0.6667, 0.5346], ["C", 0.5, 0.1667, 0.5346], ["C", 0.6667, 0.5, 0.5346], ["C", 0.8333, 0.8333, 0.5346], ["C", 0.6667, 1.0, 0.5346], ["C", 0.8333, 0.3333, 0.5346], ["C", 0.0, 0.6667, 0.5346], ["C", 0.0, 0.1667, 0.5346], ["Si", 0.1667, 0.5, 0.4929], ["Si", 0.3333, 0.8333, 0.4929], ["Si", 0.1667, 1.0, 0.4929], ["Si", 0.3333, 0.3333, 0.4929], ["Si", 0.5, 0.6667, 0.4929], ["Si", 0.5, 0.1667, 0.4929], ["Si", 0.6667, 0.5, 0.4929], ["Si", 0.8333, 0.8333, 0.4929], ["Si", 0.6667, 1.0, 0.4929], ["Si", 0.8333, 0.3333, 0.4929], ["Si", 0.0, 0.6667, 0.4929], ["Si", 0.0, 0.1667, 0.4929], ["C", 0.1667, 0.6667, 0.479], ["C", 0.3333, 0.0, 0.479], ["C", 0.1667, 0.1667, 0.479], ["C", 0.3333, 0.5, 0.479], ["C", 0.5, 0.8333, 0.479], ["C", 0.5, 0.3333, 0.479], ["C", 0.6667, 0.6667, 0.479], ["C", 0.8333, 0.0, 0.479], ["C", 0.6667, 0.1667, 0.479], ["C", 0.8333, 0.5, 0.479], ["C", 0.0, 0.8333, 0.479], ["C", 0.0, 0.3333, 0.479], ["Si", 0.1667, 0.6667, 0.4374], ["Si", 0.3333, 0.0, 0.4374], ["Si", 0.1667, 0.1667, 0.4374], ["Si", 0.3333, 0.5, 0.4374], ["Si", 0.5, 0.8333, 0.4374], ["Si", 0.5, 0.3333, 0.4374], ["Si", 0.6667, 0.6667, 0.4374], ["Si", 0.8333, 0.0, 0.4374], ["Si", 0.6667, 0.1667, 0.4374], ["Si", 0.8333, 0.5, 0.4374], ["Si", 0.0, 0.8333, 0.4374], ["Si", 0.0, 0.3333, 0.4374], ["C", 1.0, 0.5, 0.4237], ["C", 0.1667, 0.8333, 0.4237], ["C", 0.0, 0.0, 0.4237], ["C", 0.1667, 0.3333, 0.4237], ["C", 0.3333, 0.6667, 0.4237], ["C", 0.3333, 0.1667, 0.4237], ["C", 0.5, 0.5, 0.4237], ["C", 0.6667, 0.8333, 0.4237], ["C", 0.5, 1.0, 0.4237], ["C", 0.6667, 0.3333, 0.4237], ["C", 0.8333, 0.6667, 0.4237], ["C", 0.8333, 0.1667, 0.4237], ["Si", 1.0, 0.5, 0.3819], ["Si", 0.1667, 0.8333, 0.3819], ["Si", 0.0, 0.0, 0.3819], ["Si", 0.1667, 0.3333, 0.3819], ["Si", 0.3333, 0.6667, 0.3819], ["Si", 0.3333, 0.1667, 0.3819], ["Si", 0.5, 0.5, 0.3819], ["Si", 0.6667, 0.8333, 0.3819], ["Si", 0.5, 1.0, 0.3819], ["Si", 0.6667, 0.3333, 0.3819], ["Si", 0.8333, 0.6667, 0.3819], ["Si", 0.8333, 0.1667, 0.3819], ["C", 0.1667, 0.6667, 0.368], ["C", 0.3333, 0.0, 0.368], ["C", 0.1667, 0.1667, 0.368], ["C", 0.3333, 0.5, 0.368], ["C", 0.5, 0.8333, 0.368], ["C", 0.5, 0.3333, 0.368], ["C", 0.6667, 0.6667, 0.368], ["C", 0.8333, 0.0, 0.368], ["C", 0.6667, 0.1667, 0.368], ["C", 0.8333, 0.5, 0.368], ["C", 0.0, 0.8333, 0.368], ["C", 0.0, 0.3333, 0.368], ["H", 0.1667, 0.6667, 0.3445], ["H", 0.3333, 0.0, 0.3445], ["H", 0.1667, 0.1667, 0.3445], ["H", 0.3333, 0.5, 0.3445], ["H", 0.5, 0.8333, 0.3445], ["H", 0.5, 0.3333, 0.3445], ["H", 0.6667, 0.6667, 0.3445], ["H", 0.8333, 0.0, 0.3445], ["H", 0.6667, 0.1667, 0.3445], ["H", 0.8333, 0.5, 0.3445], ["H", 0.0, 0.8333, 0.3445], ["H", 0.0, 0.3333, 0.3445], ["Si", 0.998, 0.4957, 0.9991], ["Si", 0.1647, 0.8352, 0.9988], ["Si", 0.9939, 0.9958, 0.9992], ["Si", 0.1699, 0.3335, 0.9998], ["Si", 0.3372, 0.6675, 0.9992], ["Si", 0.3299, 0.1632, 0.9994], ["Si", 0.5011, 0.4979, 0.0002], ["Si", 0.6655, 0.8296, 0.0025], ["Si", 0.5009, 0.9994, 0.9996], ["Si", 0.6662, 0.3356, 0.0012], ["Si", 0.831, 0.6626, 0.0003], ["Si", 0.8329, 0.1678, 0.0001], ["C", 0.1665, 0.6666, 0.0116], ["C", 0.3332, 0.999, 0.0131], ["C", 0.1633, 0.1628, 0.0133], ["C", 0.3352, 0.5006, 0.0137], ["C", 0.5, 0.8337, 0.0146], ["C", 0.496, 0.3297, 0.0141], ["C", 0.6658, 0.6629, 0.0148], ["C", 0.8319, 0.9999, 0.014], ["C", 0.6656, 0.167, 0.0136], ["C", 0.8349, 0.4995, 0.0145], ["C", 0.9974, 0.8314, 0.0135], ["C", 0.0022, 0.3327, 0.0137], ["Si", 0.1665, 0.6667, 0.0545], ["Si", 0.3333, 0.9999, 0.0551], ["Si", 0.1659, 0.1658, 0.0551], ["Si", 0.3338, 0.5003, 0.0553], ["Si", 0.4996, 0.8334, 0.0557], ["Si", 0.4988, 0.3324, 0.0555], ["Si", 0.6663, 0.6655, 0.0559], ["Si", 0.8336, 0.0004, 0.0556], ["Si", 0.6663, 0.1666, 0.0553], ["Si", 0.834, 0.5002, 0.0556], ["Si", 0.9996, 0.833, 0.0552], ["Si", 0.0006, 0.3334, 0.0553], ["C", 0.1667, 0.5, 0.0692], ["C", 0.3333, 0.8333, 0.0692], ["C", 0.1667, 1.0, 0.0692], ["C", 0.3333, 0.3333, 0.0692], ["C", 0.5, 0.6667, 0.0692], ["C", 0.5, 0.1667, 0.0692], ["C", 0.6667, 0.5, 0.0692], ["C", 0.8333, 0.8333, 0.0692], ["C", 0.6667, 1.0, 0.0692], ["C", 0.8333, 0.3333, 0.0692], ["C", 0.0, 0.6667, 0.0692], ["C", 0.0, 0.1667, 0.0692], ["Si", 0.1667, 0.5, 0.111], ["Si", 0.3333, 0.8333, 0.111], ["Si", 0.1667, 1.0, 0.111], ["Si", 0.3333, 0.3333, 0.111], ["Si", 0.5, 0.6667, 0.111], ["Si", 0.5, 0.1667, 0.111], ["Si", 0.6667, 0.5, 0.111], ["Si", 0.8333, 0.8333, 0.111], ["Si", 0.6667, 1.0, 0.111], ["Si", 0.8333, 0.3333, 0.111], ["Si", 0.0, 0.6667, 0.111], ["Si", 0.0, 0.1667, 0.111], ["C", 0.1667, 0.6667, 0.1249], ["C", 0.3333, 0.0, 0.1249], ["C", 0.1667, 0.1667, 0.1249], ["C", 0.3333, 0.5, 0.1249], ["C", 0.5, 0.8333, 0.1249], ["C", 0.5, 0.3333, 0.1249], ["C", 0.6667, 0.6667, 0.1249], ["C", 0.8333, 0.0, 0.1249], ["C", 0.6667, 0.1667, 0.1249], ["C", 0.8333, 0.5, 0.1249], ["C", 0.0, 0.8333, 0.1249], ["C", 0.0, 0.3333, 0.1249], ["Si", 0.1667, 0.6667, 0.1665], ["Si", 0.3333, 0.0, 0.1665], ["Si", 0.1667, 0.1667, 0.1665], ["Si", 0.3333, 0.5, 0.1665], ["Si", 0.5, 0.8333, 0.1665], ["Si", 0.5, 0.3333, 0.1665], ["Si", 0.6667, 0.6667, 0.1665], ["Si", 0.8333, 0.0, 0.1665], ["Si", 0.6667, 0.1667, 0.1665], ["Si", 0.8333, 0.5, 0.1665], ["Si", 0.0, 0.8333, 0.1665], ["Si", 0.0, 0.3333, 0.1665], ["C", 1.0, 0.5, 0.1802], ["C", 0.1667, 0.8333, 0.1802], ["C", 0.0, 0.0, 0.1802], ["C", 0.1667, 0.3333, 0.1802], ["C", 0.3333, 0.6667, 0.1802], ["C", 0.3333, 0.1667, 0.1802], ["C", 0.5, 0.5, 0.1802], ["C", 0.6667, 0.8333, 0.1802], ["C", 0.5, 1.0, 0.1802], ["C", 0.6667, 0.3333, 0.1802], ["C", 0.8333, 0.6667, 0.1802], ["C", 0.8333, 0.1667, 0.1802], ["Si", 1.0, 0.5, 0.2219], ["Si", 0.1667, 0.8333, 0.2219], ["Si", 0.0, 0.0, 0.2219], ["Si", 0.1667, 0.3333, 0.2219], ["Si", 0.3333, 0.6667, 0.2219], ["Si", 0.3333, 0.1667, 0.2219], ["Si", 0.5, 0.5, 0.2219], ["Si", 0.6667, 0.8333, 0.2219], ["Si", 0.5, 1.0, 0.2219], ["Si", 0.6667, 0.3333, 0.2219], ["Si", 0.8333, 0.6667, 0.2219], ["Si", 0.8333, 0.1667, 0.2219], ["C", 0.1667, 0.6667, 0.2358], ["C", 0.3333, 0.0, 0.2358], ["C", 0.1667, 0.1667, 0.2358], ["C", 0.3333, 0.5, 0.2358], ["C", 0.5, 0.8333, 0.2358], ["C", 0.5, 0.3333, 0.2358], ["C", 0.6667, 0.6667, 0.2358], ["C", 0.8333, 0.0, 0.2358], ["C", 0.6667, 0.1667, 0.2358], ["C", 0.8333, 0.5, 0.2358], ["C", 0.0, 0.8333, 0.2358], ["C", 0.0, 0.3333, 0.2358], ["H", 0.1667, 0.6667, 0.2594], ["H", 0.3333, 0.0, 0.2594], ["H", 0.1667, 0.1667, 0.2594], ["H", 0.3333, 0.5, 0.2594], ["H", 0.5, 0.8333, 0.2594], ["H", 0.5, 0.3333, 0.2594], ["H", 0.6667, 0.6667, 0.2594], ["H", 0.8333, 0.0, 0.2594], ["H", 0.6667, 0.1667, 0.2594], ["H", 0.8333, 0.5, 0.2594], ["H", 0.0, 0.8333, 0.2594], ["H", 0.0, 0.3333, 0.2594], ["O", 0.4774, 0.9047, 0.7379], ["Ta", 0.4927, 0.8399, 0.9381], ["O", 0.2405, 0.9621, 0.9041], ["O", 0.642, 0.6866, 0.7439], ["O", 0.0603, 0.7935, 0.8637], ["Ti", 0.2589, 0.9607, 0.8608], ["O", 0.2748, 0.9562, 0.6958], ["O", 0.1632, 0.8612, 0.963], ["Ti", 0.8172, 0.7611, 0.7712], ["O", 0.2191, 0.973, 0.8198], ["O", 0.677, 0.9013, 0.9163], ["O", 0.5036, 0.6967, 0.8304], ["Ti", 0.8289, 0.5254, 0.6642], ["O", 0.3465, 0.7068, 0.6388], ["Ta", 0.5143, 0.7593, 0.7281], ["O", 0.58, 0.1836, 0.7428], ["O", 0.7436, 0.0489, 0.8354], ["Ta", 0.5281, 0.3277, 0.8698], ["Ta", 0.9077, 0.3235, 0.9331], ["O", 0.7472, 0.1901, 0.7936], ["O", 0.9628, 0.645, 0.6893], ["O", 0.5375, 0.3888, 0.7552], ["O", 0.7663, 0.8782, 0.7921], ["Ta", 0.0024, 0.3464, 0.6712], ["O", 0.8299, 0.6054, 0.7404], ["O", 0.5684, 0.0117, 0.6882], ["Ti", 0.6272, 0.5186, 0.7279], ["O", 0.9422, 0.1777, 0.9134], ["O", 0.0021, 0.9471, 0.6928], ["O", 0.9354, 0.9208, 0.7477], ["O", 0.8333, 0.1788, 0.9646], ["Ti", 0.4984, 0.8371, 0.6606], ["O", 0.4506, 0.4647, 0.7054], ["Ta", 0.7192, 0.4946, 0.9337], ["O", 0.3144, 0.1593, 0.9627], ["O", 0.0284, 0.1862, 0.8039], ["Ti", 0.4411, 0.0344, 0.7161], ["O", 0.1369, 0.7298, 0.7477], ["O", 0.2155, 0.7252, 0.8042], ["O", 0.1443, 0.2737, 0.858], ["Ti", 0.762, 0.2241, 0.7544], ["O", 0.3102, 0.2588, 0.7913], ["Ta", 0.1668, 0.0138, 0.6682], ["O", 0.816, 0.6525, 0.9643], ["Ti", 0.3453, 0.3526, 0.9405], ["O", 0.7046, 0.6657, 0.9158], ["O", 0.4985, 0.9145, 0.8001], ["O", 0.9703, 0.189, 0.6953], ["Ta", 0.2154, 0.3126, 0.8182], ["O", 0.5021, 0.9905, 0.9633], ["O", 0.1945, 0.3431, 0.964], ["O", 0.7866, 0.7882, 0.8559], ["O", 0.9804, 0.7816, 0.7895], ["O", 0.629, 0.2351, 0.8579], ["O", 0.9829, 0.4745, 0.9633], ["Ta", 0.4495, 0.349, 0.6743], ["O", 0.9638, 0.887, 0.9116], ["O", 0.515, 0.0078, 0.6376], ["Ti", 0.7867, 0.8443, 0.9344], ["O", 0.8286, 0.6551, 0.6384], ["O", 0.3606, 0.6805, 0.9636], ["O", 0.5035, 0.4848, 0.9638], ["O", 0.976, 0.4872, 0.6406], ["O", 0.5122, 0.2082, 0.687], ["Ta", 0.3839, 0.7097, 0.8009], ["Ta", 0.1282, 0.3056, 0.8976], ["O", 0.3984, 0.6557, 0.7627], ["O", 0.0295, 0.019, 0.6393], ["O", 0.0707, 0.4423, 0.9069], ["O", 0.6423, 0.8327, 0.6403], ["O", 0.9797, 0.9805, 0.9628], ["O", 0.4585, 0.4265, 0.8431], ["O", 0.5161, 0.189, 0.8054], ["Ta", 0.8925, 0.0058, 0.7163], ["O", 0.6595, 0.3337, 0.6386], ["Ta", 0.9937, 0.5828, 0.7268], ["O", 0.9087, 0.4048, 0.7483], ["Ta", 0.634, 0.6262, 0.836], ["O", 0.7123, 0.5296, 0.8637], ["O", 0.6706, 0.359, 0.966], ["Ta", 0.5854, 0.0808, 0.8286], ["O", 0.7016, 0.8823, 0.7063], ["O", 0.4207, 0.9548, 0.8526], ["O", 0.3231, 0.448, 0.9107], ["O", 0.6698, 0.4811, 0.6878], ["Ta", 0.1524, 0.9926, 0.935], ["Ta", 0.177, 0.8619, 0.7854], ["O", 0.3828, 0.8123, 0.9082], ["O", 0.3051, 0.0222, 0.7585], ["Ti", 0.6487, 0.1803, 0.6653], ["O", 0.1696, 0.8692, 0.6406], ["O", 0.3454, 0.1629, 0.8652], ["O", 0.3361, 0.1711, 0.6394], ["O", 0.8112, 0.3279, 0.6841], ["O", 0.8939, 0.5936, 0.9112], ["O", 0.1938, 0.1818, 0.918], ["O", 0.8315, 0.0987, 0.7498], ["O", 0.6955, 0.6075, 0.8002], ["O", 0.5307, 0.3706, 0.9113], ["O", 0.4207, 0.705, 0.6927], ["Ti", 0.833, 0.0671, 0.7993], ["Ti", 0.4366, 0.2105, 0.7734], ["O", 0.6633, 0.8194, 0.9668], ["O", 0.2504, 0.4935, 0.8102], ["O", 0.1382, 0.348, 0.6416], ["O", 0.7554, 0.3314, 0.9172], ["O", 0.8228, 0.1853, 0.6411], ["Ta", 0.8858, 0.722, 0.8825], ["O", 0.2588, 0.2051, 0.6867], ["O", 0.4788, 0.473, 0.6408], ["O", 0.0845, 0.4908, 0.6996]]}, "structure_after_r2scan": {"lattice_angstrom": [[9.228, 5.328, 0.0], [-9.228, 5.328, 0.0], [0.0, 0.0, 45.38]], "sites_fractional": [["Si", 0.9969, 0.4986, 0.604], ["Si", 0.1671, 0.8387, 0.605], ["Si", 0.0062, 0.0042, 0.6051], ["Si", 0.1626, 0.3358, 0.6046], ["Si", 0.3333, 0.6736, 0.6026], ["Si", 0.3355, 0.1695, 0.6035], ["Si", 0.4962, 0.4966, 0.6051], ["Si", 0.6647, 0.8336, 0.6037], ["Si", 0.5014, 0.0025, 0.6016], ["Si", 0.6659, 0.3349, 0.6024], ["Si", 0.834, 0.6669, 0.6035], ["Si", 0.8312, 0.1688, 0.6039], ["C", 0.163, 0.6684, 0.5909], ["C", 0.3334, 0.0018, 0.5898], ["C", 0.1691, 0.172, 0.5904], ["C", 0.332, 0.5024, 0.5914], ["C", 0.5016, 0.836, 0.5884], ["C", 0.4998, 0.3349, 0.5896], ["C", 0.6646, 0.6655, 0.5914], ["C", 0.835, 0.0016, 0.5918], ["C", 0.6671, 0.1693, 0.589], ["C", 0.8331, 0.5007, 0.5894], ["C", 0.9997, 0.8352, 0.5904], ["C", 0.998, 0.3339, 0.5897], ["Si", 0.1653, 0.667, 0.5488], ["Si", 0.3329, 0.0001, 0.5483], ["Si", 0.1671, 0.1678, 0.5488], ["Si", 0.333, 0.5, 0.549], ["Si", 0.5004, 0.8338, 0.5477], ["Si", 0.4997, 0.3335, 0.5482], ["Si", 0.6659, 0.666, 0.5489], ["Si", 0.8339, 0.0003, 0.5491], ["Si", 0.667, 0.1672, 0.5479], ["Si", 0.8335, 0.5, 0.5482], ["Si", 0.0, 0.8337, 0.5488], ["Si", 0.9995, 0.3332, 0.5484], ["C", 0.1667, 0.5, 0.5346], ["C", 0.3333, 0.8333, 0.5346], ["C", 0.1667, 1.0, 0.5346], ["C", 0.3333, 0.3333, 0.5346], ["C", 0.5, 0.6667, 0.5346], ["C", 0.5, 0.1667, 0.5346], ["C", 0.6667, 0.5, 0.5346], ["C", 0.8333, 0.8333, 0.5346], ["C", 0.6667, 1.0, 0.5346], ["C", 0.8333, 0.3333, 0.5346], ["C", 0.0, 0.6667, 0.5346], ["C", 0.0, 0.1667, 0.5346], ["Si", 0.1667, 0.5, 0.4929], ["Si", 0.3333, 0.8333, 0.4929], ["Si", 0.1667, 1.0, 0.4929], ["Si", 0.3333, 0.3333, 0.4929], ["Si", 0.5, 0.6667, 0.4929], ["Si", 0.5, 0.1667, 0.4929], ["Si", 0.6667, 0.5, 0.4929], ["Si", 0.8333, 0.8333, 0.4929], ["Si", 0.6667, 1.0, 0.4929], ["Si", 0.8333, 0.3333, 0.4929], ["Si", 0.0, 0.6667, 0.4929], ["Si", 0.0, 0.1667, 0.4929], ["C", 0.1667, 0.6667, 0.479], ["C", 0.3333, 0.0, 0.479], ["C", 0.1667, 0.1667, 0.479], ["C", 0.3333, 0.5, 0.479], ["C", 0.5, 0.8333, 0.479], ["C", 0.5, 0.3333, 0.479], ["C", 0.6667, 0.6667, 0.479], ["C", 0.8333, 0.0, 0.479], ["C", 0.6667, 0.1667, 0.479], ["C", 0.8333, 0.5, 0.479], ["C", 0.0, 0.8333, 0.479], ["C", 0.0, 0.3333, 0.479], ["Si", 0.1667, 0.6667, 0.4374], ["Si", 0.3333, 0.0, 0.4374], ["Si", 0.1667, 0.1667, 0.4374], ["Si", 0.3333, 0.5, 0.4374], ["Si", 0.5, 0.8333, 0.4374], ["Si", 0.5, 0.3333, 0.4374], ["Si", 0.6667, 0.6667, 0.4374], ["Si", 0.8333, 0.0, 0.4374], ["Si", 0.6667, 0.1667, 0.4374], ["Si", 0.8333, 0.5, 0.4374], ["Si", 0.0, 0.8333, 0.4374], ["Si", 0.0, 0.3333, 0.4374], ["C", 1.0, 0.5, 0.4237], ["C", 0.1667, 0.8333, 0.4237], ["C", 0.0, 0.0, 0.4237], ["C", 0.1667, 0.3333, 0.4237], ["C", 0.3333, 0.6667, 0.4237], ["C", 0.3333, 0.1667, 0.4237], ["C", 0.5, 0.5, 0.4237], ["C", 0.6667, 0.8333, 0.4237], ["C", 0.5, 1.0, 0.4237], ["C", 0.6667, 0.3333, 0.4237], ["C", 0.8333, 0.6667, 0.4237], ["C", 0.8333, 0.1667, 0.4237], ["Si", 1.0, 0.5, 0.3819], ["Si", 0.1667, 0.8333, 0.3819], ["Si", 0.0, 0.0, 0.3819], ["Si", 0.1667, 0.3333, 0.3819], ["Si", 0.3333, 0.6667, 0.3819], ["Si", 0.3333, 0.1667, 0.3819], ["Si", 0.5, 0.5, 0.3819], ["Si", 0.6667, 0.8333, 0.3819], ["Si", 0.5, 1.0, 0.3819], ["Si", 0.6667, 0.3333, 0.3819], ["Si", 0.8333, 0.6667, 0.3819], ["Si", 0.8333, 0.1667, 0.3819], ["C", 0.1667, 0.6667, 0.368], ["C", 0.3333, 0.0, 0.368], ["C", 0.1667, 0.1667, 0.368], ["C", 0.3333, 0.5, 0.368], ["C", 0.5, 0.8333, 0.368], ["C", 0.5, 0.3333, 0.368], ["C", 0.6667, 0.6667, 0.368], ["C", 0.8333, 0.0, 0.368], ["C", 0.6667, 0.1667, 0.368], ["C", 0.8333, 0.5, 0.368], ["C", 0.0, 0.8333, 0.368], ["C", 0.0, 0.3333, 0.368], ["H", 0.1667, 0.6667, 0.3445], ["H", 0.3333, 0.0, 0.3445], ["H", 0.1667, 0.1667, 0.3445], ["H", 0.3333, 0.5, 0.3445], ["H", 0.5, 0.8333, 0.3445], ["H", 0.5, 0.3333, 0.3445], ["H", 0.6667, 0.6667, 0.3445], ["H", 0.8333, 0.0, 0.3445], ["H", 0.6667, 0.1667, 0.3445], ["H", 0.8333, 0.5, 0.3445], ["H", 0.0, 0.8333, 0.3445], ["H", 0.0, 0.3333, 0.3445], ["Si", 0.9981, 0.4952, 0.9994], ["Si", 0.1658, 0.8353, 0.9985], ["Si", 0.9952, 0.9959, 0.999], ["Si", 0.1708, 0.3337, 0.0001], ["Si", 0.3383, 0.6673, 0.9992], ["Si", 0.3311, 0.1632, 0.9998], ["Si", 0.5023, 0.498, 0.0007], ["Si", 0.6662, 0.8292, 0.0027], ["Si", 0.5023, 0.999, 0.9997], ["Si", 0.6666, 0.3346, 0.0016], ["Si", 0.8309, 0.6624, 0.0003], ["Si", 0.8338, 0.1676, 0.9999], ["C", 0.1672, 0.6666, 0.0113], ["C", 0.3342, 0.9986, 0.013], ["C", 0.1642, 0.1629, 0.0132], ["C", 0.3361, 0.5007, 0.0138], ["C", 0.5008, 0.8332, 0.0146], ["C", 0.497, 0.3295, 0.0142], ["C", 0.6666, 0.663, 0.015], ["C", 0.8329, 0.9998, 0.0137], ["C", 0.6666, 0.1667, 0.0136], ["C", 0.8351, 0.4995, 0.0145], ["C", 0.9983, 0.8311, 0.0132], ["C", 0.0029, 0.3324, 0.0137], ["Si", 0.1666, 0.6668, 0.0545], ["Si", 0.3335, 0.9998, 0.0551], ["Si", 0.1657, 0.1656, 0.0551], ["Si", 0.334, 0.5004, 0.0554], ["Si", 0.4998, 0.8333, 0.0557], ["Si", 0.4989, 0.3322, 0.0557], ["Si", 0.6663, 0.6655, 0.056], ["Si", 0.8338, 0.0005, 0.0554], ["Si", 0.6664, 0.1664, 0.0554], ["Si", 0.834, 0.5003, 0.0557], ["Si", 0.9996, 0.8328, 0.0551], ["Si", 0.0006, 0.3332, 0.0553], ["C", 0.1667, 0.5, 0.0692], ["C", 0.3333, 0.8333, 0.0692], ["C", 0.1667, 1.0, 0.0692], ["C", 0.3333, 0.3333, 0.0692], ["C", 0.5, 0.6667, 0.0692], ["C", 0.5, 0.1667, 0.0692], ["C", 0.6667, 0.5, 0.0692], ["C", 0.8333, 0.8333, 0.0692], ["C", 0.6667, 1.0, 0.0692], ["C", 0.8333, 0.3333, 0.0692], ["C", 0.0, 0.6667, 0.0692], ["C", 0.0, 0.1667, 0.0692], ["Si", 0.1667, 0.5, 0.111], ["Si", 0.3333, 0.8333, 0.111], ["Si", 0.1667, 1.0, 0.111], ["Si", 0.3333, 0.3333, 0.111], ["Si", 0.5, 0.6667, 0.111], ["Si", 0.5, 0.1667, 0.111], ["Si", 0.6667, 0.5, 0.111], ["Si", 0.8333, 0.8333, 0.111], ["Si", 0.6667, 1.0, 0.111], ["Si", 0.8333, 0.3333, 0.111], ["Si", 0.0, 0.6667, 0.111], ["Si", 0.0, 0.1667, 0.111], ["C", 0.1667, 0.6667, 0.1249], ["C", 0.3333, 0.0, 0.1249], ["C", 0.1667, 0.1667, 0.1249], ["C", 0.3333, 0.5, 0.1249], ["C", 0.5, 0.8333, 0.1249], ["C", 0.5, 0.3333, 0.1249], ["C", 0.6667, 0.6667, 0.1249], ["C", 0.8333, 0.0, 0.1249], ["C", 0.6667, 0.1667, 0.1249], ["C", 0.8333, 0.5, 0.1249], ["C", 0.0, 0.8333, 0.1249], ["C", 0.0, 0.3333, 0.1249], ["Si", 0.1667, 0.6667, 0.1665], ["Si", 0.3333, 0.0, 0.1665], ["Si", 0.1667, 0.1667, 0.1665], ["Si", 0.3333, 0.5, 0.1665], ["Si", 0.5, 0.8333, 0.1665], ["Si", 0.5, 0.3333, 0.1665], ["Si", 0.6667, 0.6667, 0.1665], ["Si", 0.8333, 0.0, 0.1665], ["Si", 0.6667, 0.1667, 0.1665], ["Si", 0.8333, 0.5, 0.1665], ["Si", 0.0, 0.8333, 0.1665], ["Si", 0.0, 0.3333, 0.1665], ["C", 1.0, 0.5, 0.1802], ["C", 0.1667, 0.8333, 0.1802], ["C", 0.0, 0.0, 0.1802], ["C", 0.1667, 0.3333, 0.1802], ["C", 0.3333, 0.6667, 0.1802], ["C", 0.3333, 0.1667, 0.1802], ["C", 0.5, 0.5, 0.1802], ["C", 0.6667, 0.8333, 0.1802], ["C", 0.5, 1.0, 0.1802], ["C", 0.6667, 0.3333, 0.1802], ["C", 0.8333, 0.6667, 0.1802], ["C", 0.8333, 0.1667, 0.1802], ["Si", 1.0, 0.5, 0.2219], ["Si", 0.1667, 0.8333, 0.2219], ["Si", 0.0, 0.0, 0.2219], ["Si", 0.1667, 0.3333, 0.2219], ["Si", 0.3333, 0.6667, 0.2219], ["Si", 0.3333, 0.1667, 0.2219], ["Si", 0.5, 0.5, 0.2219], ["Si", 0.6667, 0.8333, 0.2219], ["Si", 0.5, 1.0, 0.2219], ["Si", 0.6667, 0.3333, 0.2219], ["Si", 0.8333, 0.6667, 0.2219], ["Si", 0.8333, 0.1667, 0.2219], ["C", 0.1667, 0.6667, 0.2358], ["C", 0.3333, 0.0, 0.2358], ["C", 0.1667, 0.1667, 0.2358], ["C", 0.3333, 0.5, 0.2358], ["C", 0.5, 0.8333, 0.2358], ["C", 0.5, 0.3333, 0.2358], ["C", 0.6667, 0.6667, 0.2358], ["C", 0.8333, 0.0, 0.2358], ["C", 0.6667, 0.1667, 0.2358], ["C", 0.8333, 0.5, 0.2358], ["C", 0.0, 0.8333, 0.2358], ["C", 0.0, 0.3333, 0.2358], ["H", 0.1667, 0.6667, 0.2594], ["H", 0.3333, 0.0, 0.2594], ["H", 0.1667, 0.1667, 0.2594], ["H", 0.3333, 0.5, 0.2594], ["H", 0.5, 0.8333, 0.2594], ["H", 0.5, 0.3333, 0.2594], ["H", 0.6667, 0.6667, 0.2594], ["H", 0.8333, 0.0, 0.2594], ["H", 0.6667, 0.1667, 0.2594], ["H", 0.8333, 0.5, 0.2594], ["H", 0.0, 0.8333, 0.2594], ["H", 0.0, 0.3333, 0.2594], ["O", 0.4683, 0.8424, 0.7337], ["Ta", 0.4967, 0.8399, 0.9386], ["O", 0.2569, 0.984, 0.9035], ["O", 0.6494, 0.6589, 0.7475], ["O", 0.0791, 0.7835, 0.8668], ["Ti", 0.2678, 0.9542, 0.8606], ["O", 0.2898, 0.9505, 0.6951], ["O", 0.1667, 0.864, 0.9625], ["Ti", 0.833, 0.742, 0.7703], ["O", 0.2348, 0.9351, 0.8194], ["O", 0.6814, 0.8928, 0.9167], ["O", 0.5221, 0.6734, 0.8278], ["Ti", 0.8365, 0.5162, 0.664], ["O", 0.3427, 0.7068, 0.6376], ["Ta", 0.5021, 0.6847, 0.7231], ["O", 0.5881, 0.1364, 0.7424], ["O", 0.732, 0.0049, 0.8449], ["Ta", 0.5447, 0.3202, 0.8695], ["Ta", 0.9048, 0.3243, 0.9331], ["O", 0.7807, 0.1202, 0.7968], ["O", 0.9669, 0.62, 0.6916], ["O", 0.5364, 0.3425, 0.7505], ["O", 0.789, 0.8451, 0.7994], ["Ta", 0.9972, 0.3214, 0.6694], ["O", 0.8385, 0.5821, 0.7419], ["O", 0.5808, 0.0002, 0.688], ["Ti", 0.6459, 0.4987, 0.7293], ["O", 0.9445, 0.1861, 0.9126], ["O", 0.0169, 0.9345, 0.6937], ["O", 0.9167, 0.9006, 0.7467], ["O", 0.8345, 0.1783, 0.9643], ["Ti", 0.4981, 0.8281, 0.6597], ["O", 0.4699, 0.4882, 0.7074], ["Ta", 0.7149, 0.4873, 0.9341], ["O", 0.3176, 0.161, 0.9628], ["O", 0.0598, 0.1277, 0.8159], ["Ti", 0.4456, 0.9852, 0.7183], ["O", 0.144, 0.6854, 0.7479], ["O", 0.2085, 0.6654, 0.8043], ["O", 0.1614, 0.3078, 0.8595], ["Ti", 0.7645, 0.1825, 0.7586], ["O", 0.3352, 0.2167, 0.794], ["Ta", 0.1797, 0.0088, 0.6685], ["O", 0.8134, 0.6529, 0.9641], ["Ti", 0.3473, 0.3537, 0.9413], ["O", 0.71, 0.6588, 0.9148], ["O", 0.4837, 0.8717, 0.803], ["O", 0.9565, 0.1511, 0.6885], ["Ta", 0.2574, 0.2698, 0.8255], ["O", 0.5061, 0.9905, 0.9634], ["O", 0.1969, 0.344, 0.9643], ["O", 0.8128, 0.7795, 0.8558], ["O", 0.0064, 0.7711, 0.7857], ["O", 0.623, 0.213, 0.8563], ["O", 0.9792, 0.4724, 0.9637], ["Ta", 0.4561, 0.3437, 0.6741], ["O", 0.9714, 0.8795, 0.9121], ["O", 0.5173, 0.0072, 0.6377], ["Ti", 0.7899, 0.8359, 0.9353], ["O", 0.8371, 0.6504, 0.6394], ["O", 0.3639, 0.6805, 0.9636], ["O", 0.5073, 0.4844, 0.964], ["O", 0.9795, 0.4809, 0.6406], ["O", 0.5192, 0.2066, 0.6858], ["Ta", 0.3763, 0.6495, 0.8], ["Ta", 0.1361, 0.3209, 0.8987], ["O", 0.394, 0.6134, 0.761], ["O", 0.0392, 0.0168, 0.6402], ["O", 0.0748, 0.4527, 0.9094], ["O", 0.6453, 0.8282, 0.6399], ["O", 0.9838, 0.9818, 0.9623], ["O", 0.486, 0.4204, 0.8416], ["O", 0.5692, 0.1662, 0.8], ["Ta", 0.8764, 0.9715, 0.712], ["O", 0.665, 0.3348, 0.6389], ["Ta", 0.9975, 0.5409, 0.7271], ["O", 0.8968, 0.3686, 0.7509], ["Ta", 0.6643, 0.6216, 0.8334], ["O", 0.7253, 0.5165, 0.8645], ["O", 0.6705, 0.3552, 0.9661], ["Ta", 0.5872, 0.0371, 0.8284], ["O", 0.6908, 0.8231, 0.703], ["O", 0.428, 0.9448, 0.8556], ["O", 0.3316, 0.4571, 0.9125], ["O", 0.6739, 0.4763, 0.6886], ["Ta", 0.1608, 0.9996, 0.9352], ["Ta", 0.1962, 0.8212, 0.7852], ["O", 0.3842, 0.8161, 0.9093], ["O", 0.322, 0.9827, 0.759], ["Ti", 0.6467, 0.171, 0.6656], ["O", 0.1749, 0.8656, 0.6407], ["O", 0.3388, 0.1685, 0.8574], ["O", 0.3444, 0.172, 0.64], ["O", 0.8154, 0.3215, 0.6836], ["O", 0.8992, 0.5855, 0.914], ["O", 0.194, 0.1869, 0.918], ["O", 0.8218, 0.0802, 0.7387], ["O", 0.7234, 0.5794, 0.7996], ["O", 0.5288, 0.3616, 0.9109], ["O", 0.4132, 0.6868, 0.6881], ["Ti", 0.8602, 0.0221, 0.8153], ["Ti", 0.4549, 0.1754, 0.7722], ["O", 0.6644, 0.8168, 0.9668], ["O", 0.2818, 0.4429, 0.8095], ["O", 0.1398, 0.339, 0.6408], ["O", 0.7482, 0.3246, 0.9161], ["O", 0.8238, 0.1817, 0.6402], ["Ta", 0.9016, 0.7137, 0.8846], ["O", 0.2715, 0.2086, 0.6881], ["O", 0.4811, 0.469, 0.6412], ["O", 0.0842, 0.4544, 0.701]]}, "definitions": "The barrier for holes is the channel's valence edge less the insulator's, and that for electrons is the insulator's conduction edge less the channel's. By our own rule, the glass's valence edge passes over one filled level for every 20 anions, which in oxides usually puts it 0.2 to 0.7 eV under the highest, and with nitrogen can put it further. Its conduction edge passes over up to as many empty levels that are spread over fewer than ten atoms.", "notes_on_the_results": {"known_limit": "Against 12 measured cases on GaN and SiC, ten of this method's conduction edges were within about 0.8 eV, as often high as low. MgO's was about 3 eV too low, and that of an oxide of Al and Ti 1.5 eV too high. So a change in the barrier for electrons between insulators was no better than predicting none. "}, "run_times": ["r²SCAN and HSE06 on the channel's crystal (8 atoms): 8 s on 16 vCPUs (Intel Xeon).", "melt, quench and vibrations of the glass with PET-MAD, 6 runs (99 atoms): 1,526 to 2,087 s each on 4 vCPUs (AMD EPYC).", "r²SCAN relaxation of the glass in the DFT code, 6 runs (99 atoms): 142 to 1,364 s each on 16 vCPUs (AMD EPYC, Intel Xeon).", "levels of the glass in the DFT code, once with HSE06 and twice with dielectric-dependent PBE0, 6 runs (99 atoms): 264 to 452 s each on 16 vCPUs (AMD EPYC, Intel Xeon).", "melt and quench of the insulator on the channel with PET-MAD, 10 runs (279 atoms): 849 to 2,182 s each on 16 vCPUs (AMD EPYC, Intel Xeon).", "r²SCAN relaxation of the stack in the DFT code, 10 runs (375 atoms): 175 to 497 s each on 16 vCPUs (AMD EPYC, Intel Xeon)."]}